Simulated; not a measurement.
{"material": "amorphous In₆₀Ga₃₅Sn₅ oxide", "family": "amorphous oxide semiconductors", "design": {"base": "In", "second": "Ga", "second_percent": 35, "third": "Sn", "third_percent": 5, "fourth": null, "fourth_percent": 0}, "nominal_atomic_percent": {"Ga": 13.86, "In": 23.76, "O": 60.4, "Sn": 1.98}, "method": "One cell of this glass, which learned potentials quenched from the melt and DFT then relaxed. One cell's values scatter about the glass's. Springs kept the hot anions from pairing. So fast a quench leaves more disorder than a real glass has, and the composition may really crystallise or unmix. VASP then calculated the cells in r²SCAN+rVV10 at one k-point, without spin. A cell counts as relaxed if no force is over 0.15 eV/Å. A learned potential proposes how the ions follow a strain or a field, and directions in which it slides are pinned. That can leave one cell's modulus a fifth too high. The moduli are Voigt's averages, an upper bound. Neighbours are counted within 1.32 times the cation's usual distance to its three nearest anions, and their means are over the cations. The mean bond length averages each kind of bond's median. The formation energy is from the elements' crystals and molecules, whose runs had their own cutoff and k-meshes, with no correction. The electrons' responses are plain r²SCAN's. The spectrum is of independent electrons on a finer mesh, with the empty bands raised by HSE06's shift. Tauc's line is fitted where α is 30,000 to 200,000 per cm, and no gap is given where it ends well below the cells' lowest transitions. The index is at 633 nm, from ε∞ in a finite field, with that spectrum's dispersion.", "check_against_measurements": {"summary": "Against measurements on dense films and bulk glasses of oxides and oxynitrides, this method's mean error, and its root-mean-square error in a change, were: density 1% low and 5% (45 cases); Young's modulus 18% low and 21% (29 cases); index 1% high and 3% (34 cases); dielectric constant κ 3% low and 37% (76 cases); Tauc gap 13% low and 23% (31 cases, and 1 with no value). Over amorphous materials of all sorts, they were 1% high and 2% for 50 bond lengths, and 1% high and 13% for 53 coordination numbers. No formation energy or thermal conductivity was compared.", "properties": {"density": {"bar": "met", "least_change_taken_as_resolved": "12%"}, "Young's modulus": {"bar": "missed, with an error in a change of 21% (23% among films), against a bar of 11% and 64% for predicting no change", "least_change_taken_as_resolved": "26%"}, "refractive index": {"bar": "missed, with an error in a change of 4.1% among films, against a bar of 3.5% and 19% for predicting no change", "least_change_taken_as_resolved": "7%"}, "dielectric constant κ": {"bar": "missed, with an error in a change of 37% (45% among films), against a bar of 15% and 90% for predicting no change", "least_change_taken_as_resolved": "57%"}, "mean bond length": {"bar": "missed, with an error in a change of 2.7% among films, against a bar of 2% and 22% for predicting no change", "least_change_taken_as_resolved": "4%"}, "mean coordination number": {"bar": "missed, with an error in a change of 13% (15% among films), against a bar of 10% and 69% for predicting no change", "least_change_taken_as_resolved": "17%"}}}, "atoms_in_the_cell": {"Ga": 14, "In": 24, "O": 61, "Sn": 2}, "density_g_per_cm3": 6.492, "youngs_modulus_gpa": 123.051, "mean_coordination": 5.425, "mean_bond_length_angstrom": 2.084, "formation_energy_ev_per_atom": -1.874, "bulk_modulus_gpa": 109.316, "shear_modulus_gpa": 46.88, "failures": [], "structure_from_the_learned_potential": {"cubic_cell_side_angstrom": 10.852, "positions_angstrom": {"Ga": [[7.995, 8.64, 6.166], [2.303, 1.863, 4.447], [8.547, 1.214, 2.336], [1.785, 4.449, 2.45], [8.132, 0.65, 5.396], [0.911, 0.99, 1.593], [6.304, 3.39, 2.267], [5.172, 8.128, 5.905], [8.632, 1.147, 9.971], [2.399, 3.959, 6.945], [9.463, 3.969, 1.733], [6.102, 10.844, 0.745], [5.864, 3.232, 9.823], [1.562, 8.642, 0.932]], "In": [[8.941, 4.083, 9.613], [5.991, 0.022, 8.262], [5.176, 2.124, 5.175], [0.048, 6.155, 10.771], [5.817, 6.068, 8.383], [9.988, 7.068, 3.448], [2.83, 0.928, 9.527], [0.108, 1.796, 7.267], [2.259, 7.145, 5.19], [7.258, 9.056, 3.277], [2.619, 7.188, 8.448], [9.496, 9.163, 1.044], [4.28, 6.359, 2.626], [7.861, 3.116, 6.902], [2.676, 10.385, 6.461], [0.174, 9.326, 8.867], [7.241, 5.544, 4.866], [10.357, 3.949, 4.833], [7.959, 8.523, 9.218], [4.432, 8.651, 10.811], [10.821, 10.344, 4.368], [3.71, 9.739, 3.342], [3.865, 1.907, 1.495], [10.307, 6.294, 7.082]], "O": [[9.278, 2.552, 0.228], [5.997, 1.663, 1.407], [10.393, 5.31, 8.92], [9.266, 2.273, 8.41], [6.72, 1.204, 6.494], [1.831, 1.882, 0.311], [6.739, 9.101, 7.581], [2.721, 5.752, 6.83], [0.268, 6.402, 5.097], [4.0, 0.335, 7.913], [4.595, 4.564, 9.068], [0.3, 7.432, 1.614], [3.263, 2.83, 5.755], [1.208, 3.208, 3.694], [0.879, 7.889, 7.514], [3.488, 8.459, 6.624], [4.056, 10.773, 0.213], [6.481, 3.704, 5.461], [3.138, 8.439, 1.767], [8.123, 2.974, 2.644], [6.798, 1.518, 9.536], [6.388, 4.177, 0.529], [7.955, 7.766, 1.701], [10.37, 1.071, 2.809], [9.337, 2.087, 5.626], [5.157, 6.877, 0.884], [7.102, 4.122, 8.599], [7.623, 0.361, 3.677], [4.526, 7.603, 9.019], [1.775, 9.216, 4.539], [6.317, 9.649, 10.182], [2.436, 0.852, 2.78], [4.216, 2.455, 10.293], [0.514, 10.173, 0.888], [9.614, 9.155, 3.168], [7.229, 6.663, 9.783], [8.919, 7.752, 7.469], [6.422, 9.278, 5.162], [1.228, 0.193, 8.16], [8.206, 0.06, 0.908], [2.008, 8.715, 9.983], [2.162, 3.038, 8.583], [8.876, 5.307, 0.561], [9.232, 10.098, 5.848], [6.011, 6.548, 6.372], [4.281, 7.758, 4.233], [9.9, 8.035, 10.171], [3.889, 0.397, 4.87], [9.189, 10.393, 9.238], [2.064, 5.879, 10.094], [1.128, 0.853, 5.541], [8.888, 4.89, 6.162], [0.38, 4.439, 1.264], [5.58, 9.708, 2.194], [8.174, 7.424, 4.613], [6.332, 5.376, 2.869], [4.775, 2.895, 3.251], [0.602, 3.698, 6.555], [9.432, 5.05, 3.323], [3.231, 4.118, 1.325], [2.485, 5.843, 3.419]], "Sn": [[7.014, 6.145, 0.877], [2.93, 4.087, 10.149]]}}, "structure_relaxed_by_dft": {"cubic_cell_side_angstrom": 10.815, "positions_angstrom": {"Ga": [[7.995, 8.601, 6.139], [2.318, 1.857, 4.43], [8.498, 1.242, 2.299], [1.79, 4.444, 2.45], [8.121, 0.646, 5.377], [0.886, 1.031, 1.585], [6.267, 3.398, 2.268], [5.194, 8.134, 5.925], [8.596, 1.129, 9.935], [2.432, 3.967, 6.915], [9.44, 3.96, 1.744], [6.086, 10.804, 0.731], [5.81, 3.196, 9.779], [1.556, 8.635, 0.915]], "In": [[8.865, 4.069, 9.615], [5.967, 10.81, 8.221], [5.178, 2.095, 5.155], [0.044, 6.141, 10.733], [5.766, 5.998, 8.337], [9.984, 7.063, 3.453], [2.795, 0.854, 9.517], [0.178, 1.871, 7.311], [2.265, 7.146, 5.192], [7.24, 9.035, 3.258], [2.624, 7.165, 8.422], [9.469, 9.133, 1.039], [4.265, 6.345, 2.63], [7.845, 3.101, 6.883], [2.657, 10.361, 6.443], [0.118, 9.263, 8.758], [7.218, 5.519, 4.841], [10.312, 3.917, 4.807], [7.911, 8.457, 9.182], [4.417, 8.608, 10.78], [10.793, 10.341, 4.353], [3.704, 9.702, 3.332], [3.857, 1.897, 1.503], [10.288, 6.23, 7.056]], "O": [[9.236, 2.513, 0.285], [5.993, 1.665, 1.406], [10.327, 5.272, 8.902], [9.254, 2.28, 8.418], [6.71, 1.186, 6.496], [1.798, 1.923, 0.286], [6.666, 9.0, 7.535], [2.787, 5.751, 6.799], [0.287, 6.389, 5.085], [3.986, 0.351, 7.884], [4.509, 4.499, 8.994], [0.304, 7.415, 1.612], [3.281, 2.823, 5.742], [1.203, 3.188, 3.675], [0.899, 7.836, 7.452], [3.491, 8.453, 6.623], [4.024, 10.72, 0.231], [6.471, 3.673, 5.426], [3.123, 8.394, 1.768], [8.082, 2.996, 2.673], [6.759, 1.497, 9.508], [6.368, 4.158, 0.507], [7.914, 7.754, 1.674], [10.318, 1.096, 2.812], [9.329, 2.087, 5.625], [5.131, 6.846, 0.88], [7.049, 4.092, 8.561], [7.593, 0.376, 3.655], [4.525, 7.547, 9.005], [1.775, 9.204, 4.525], [6.286, 9.602, 10.127], [2.418, 0.841, 2.756], [4.173, 2.406, 10.256], [0.507, 10.173, 0.871], [9.587, 9.14, 3.158], [7.201, 6.596, 9.729], [8.967, 7.768, 7.462], [6.426, 9.291, 5.136], [1.206, 0.178, 8.15], [8.17, 0.049, 0.889], [1.993, 8.703, 9.922], [2.098, 2.98, 8.519], [8.847, 5.298, 0.573], [9.229, 10.06, 5.835], [6.005, 6.513, 6.34], [4.296, 7.749, 4.229], [9.863, 8.004, 10.132], [3.887, 0.397, 4.848], [9.116, 10.34, 9.161], [2.038, 5.833, 10.032], [1.129, 0.882, 5.548], [8.847, 4.875, 6.147], [0.392, 4.418, 1.247], [5.558, 9.669, 2.177], [8.158, 7.396, 4.599], [6.31, 5.366, 2.853], [4.729, 2.887, 3.248], [0.611, 3.77, 6.529], [9.41, 5.057, 3.315], [3.24, 4.123, 1.316], [2.48, 5.83, 3.437]], "Sn": [[6.983, 6.127, 0.869], [2.856, 4.017, 10.114]]}}, "run_times": ["melt and quench on the learned potential PET-MAD-S 1.6 (with VASP's single points, to correct its pressure), 6 runs (101 atoms): 2,955 to 4,530 s each on 16 vCPUs (AMD EPYC, Intel Xeon).", "r²SCAN+rVV10 relaxation in VASP, 6 runs (101 atoms): 2,002 to 15,444 s each on 16 vCPUs (AMD EPYC, Intel Xeon).", "r²SCAN response to a field in VASP, 4 runs (101 atoms): 1,500 to 3,335 s each on 16 vCPUs (AMD EPYC, Intel Xeon).", "r²SCAN+rVV10 force constants in VASP, 4 runs (101 atoms): 1,411 to 2,026 s each on 16 vCPUs (AMD EPYC, Intel Xeon).", "r²SCAN+rVV10 elastic constants in VASP, 6 runs (101 atoms): 2,204 to 3,518 s each on 16 vCPUs (AMD EPYC, Intel Xeon).", "HSE06 levels in VASP, 4 runs (101 atoms): 286 to 439 s each on 16 vCPUs (AMD EPYC, Intel Xeon).", "r²SCAN optical spectrum in VASP, 4 runs (101 atoms): 1,478 to 2,261 s each on 16 vCPUs (AMD EPYC)."]}